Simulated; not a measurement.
{"formula": "MgOs2O6", "space_group": "P4_2/mnm", "property": "magnetic ordering temperature, exchange couplings and magnons", "method": {"name": "r²SCAN linear response, with a classical Monte Carlo", "program": "The DFT code and UppASD 6.0.2", "known_error": "On insulators it came within a fifth of the measured ordering temperature for 10 of 16 in our first test, but within a quarter for only 3 of 11 in a second, where it gave 0.5 to 5 times the measured one."}, "notes": ["The spins are turned slightly, with all the electrons free to relax, and the energy is mapped on E = −Σ J e·e over pairs of unit vectors, so a positive J favours parallel spins.", "The magnons are from linear spin-wave theory without anisotropy.", "The response is on a k-mesh of 144 points, with 192 empty bands and a smearing of 0.05 eV.", "Moments on 4d and 5d elements, here Os, often shrink when they're turned far, which this model leaves out. Of the insulators on which we first tested this response against measurement, only one had such spins.", "The Curie–Weiss temperature is much rougher than an ordering temperature, and can have the wrong sign where couplings compete.", "A coupling's neighbours are the number of such pairs that an atom of its first site has, on average.", "With the same couplings, quantum spins S would have mean-field and Curie–Weiss temperatures (S + 1)/S times as large as these classical ones.", "The values leave out spin–orbit coupling.", "The remaining notes are on the crystal's structure and ground state.", "The ground state's two gaps alone don't show whether spin–orbit coupling has inverted the bands.", "With spin–orbit coupling a gap in r²SCAN is usually too narrow, unless the bands are inverted, so it needn't be nearer the real one than the gap without.", "The magnetic orders were compared without spin–orbit coupling, which is strong on Os, and can change which is lowest.", "r²SCAN can choose the wrong magnetic order, or give one to a crystal that really has none."], "caution": "Some of these results are doubtful; see the notes after them.", "values": {"neel_temperature_K": 759, "mean_field_temperature_K": 1100, "curie_weiss_temperature_K": -1150, "model_keeps_the_order": true, "magnon_bandwidth_meV": 304, "fastest_magnon_speed_km_per_s": 110, "slowest_magnon_speed_km_per_s": 82, "mean_spins_with_what_they_induce_μB": {"Os": 2.0}, "chief_couplings": [{"pair": "Os–Os", "distance_Å": 3.12, "neighbours": 1, "spins": "opposed", "J_meV": -94.7}, {"pair": "Os–Os", "distance_Å": 3.57, "neighbours": 4, "spins": "opposed", "J_meV": -42.4}, {"pair": "Os–Os", "distance_Å": 4.61, "neighbours": 4, "spins": "parallel", "J_meV": 3.0}, {"pair": "Os–Os", "distance_Å": 5.62, "neighbours": 4, "spins": "parallel", "J_meV": -1.4}, {"pair": "Os–Os", "distance_Å": 5.62, "neighbours": 4, "spins": "parallel", "J_meV": -0.6}, {"pair": "Os–Os", "distance_Å": 6.03, "neighbours": 1, "spins": "opposed", "J_meV": -12.4}, {"pair": "Os–Os", "distance_Å": 6.52, "neighbours": 2, "spins": "parallel", "J_meV": -4.4}, {"pair": "Os–Os", "distance_Å": 6.52, "neighbours": 2, "spins": "parallel", "J_meV": -1.2}]}, "structure": {"cell": {"a": 4.61, "c": 9.151}, "sites": [["Mg", "2a", 0, 0, 0], ["Os", "4e", 0, 0, 0.3294], ["O", "4f", 0.3181, 0.3181, 0], ["O", "8j", 0.2985, 0.2985, 0.3249]], "relaxed_in": "r²SCAN", "starting_structure": "a guess, made by putting other elements into another crystal's structure, and relaxing or resizing it with learned potentials"}, "ground_state": {"method": "r²SCAN", "program": "dft", "energy_above_hull_meV_per_atom": 0, "magnetic_order": "antiferromagnetic"}, "notes_on_the_results": {"notes": ["With all its spins parallel, the crystal lies 145 meV per spin above this order in r²SCAN, which is far less than in the model. So its spins don't follow the model, and none of these values can be relied on.", "In this calculation it is an insulator, with a gap of 0.37 eV. That is judged on a k-mesh, between whose points so narrow a gap may close.", "All of one atom's couplings add up to: Os +285 meV. In such a sum each counts as positive where it favours this order. The model fades them out between 7 and 14 Å, and each sum is of the faded ones, though the chief couplings are given whole. In the model, parallel spins lie 292 meV per spin above this order, with the structure held.", "In the model this order is stable against every small turn, so no spiral, canting or other order lies lower.", "The remaining notes are on the crystal's structure and ground state.", "Without a U, the gap in r²SCAN of a compound with moments on an open d shell can be several times too narrow."]}, "run_times": {"this_property": ["r²SCAN single point (18 atoms, 72 k-points, spin-polarised, light settings): 15 s on 4 vCPUs (Intel Xeon).", "r²SCAN single point with exchange couplings (18 atoms, 144 k-points, spin-polarised): 7.7 min on 16 vCPUs (Intel Xeon).", "UppASD, classical Heisenberg Monte Carlo temperature scan with the model's ground state and spin waves (4 spins and 466 couplings per cell, supercells of some thousands of spins): 16 s on 16 vCPUs (Intel Xeon).", "Together these used 2.1 vCPU-hours."]}}